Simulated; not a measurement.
{"formula": "Ca2Pb", "space_group": "Pnma", "property": "phonon spectrum", "method": {"name": "harmonic phonons by finite displacements in r²SCAN", "program": "The DFT code for the forces and phonopy 4.13 for the interpolation, with our own scripts for the force constants and sums", "known_error": "In our tests of r²SCAN on insulators without moments, the highest optical frequency at Γ, without any longitudinal shift, was typically 1.3% from the measured one (91 crystals) and the entropy at 298 K 1.2% (62), with nine in ten within about 6 and 4%, but one soft polar mode was 30% too low."}, "notes": ["The force constants are from frozen waves at 8 distinct wavevectors, on a superlattice that is at least 10 Å across.", "The LO–TO splitting is from Born charges and ε∞ found by perturbation theory with r²SCAN.", "The sums over the modes are given whether or not the crystal survives to each temperature, and leave out anharmonicity and thermal expansion.", "An instability between the calculated wavevectors could be missed, as could a weak one to a uniform strain.", "The Debye temperature is that of a Debye spectrum with the same mean frequency, and can lie far from the usual one, which rests on the sound waves.", "The dispersion's lines are in the reciprocal axes of the conventional cell, and run from Γ up to the wave that doubles the primitive cell. A point with * is interpolated, which is least sure for the lowest branches, and can make a real mode imaginary. At ζ = 0 the longitudinal modes have their shift for that direction.", "Wavevectors q are in the reciprocal axes of the conventional cell.", "The vibrations are calculated without spin–orbit coupling, which can shift them with such heavy atoms.", "The remaining notes are on the crystal's structure and ground state.", "The ground state's two gaps alone don't show whether spin–orbit coupling has inverted the bands.", "Without spin–orbit coupling, the gap in r²SCAN of a compound of Pb, Bi or Po can be far wider than the real one, as it is in PbTe and Bi₂Te₃.", "With spin–orbit coupling a gap in r²SCAN is usually too narrow, unless the bands are inverted, so it needn't be nearer the real one than the gap without."], "structure": {"cell": {"a": 7.991, "b": 5.111, "c": 9.581}, "sites": [["Ca", "4c", 0.021, 0.25, 0.184], ["Ca", "4c", 0.1575, 0.25, 0.5717], ["Pb", "4c", 0.2507, 0.25, 0.8928]], "relaxed_in": "r²SCAN", "starting_structure": "a calculated one from the Materials Project"}, "values": {"has_imaginary_modes": false, "highest_frequency_cm-1": 213, "optical_frequencies_at_gamma_cm-1": [46, 51, 53, 60, 63, 64, 65, 70, 82, 102, 106, 108, 108, 117, 117, 120, 120, 122, 123, 126, 142, 151, 151, 173, 177, 179, 180, 185, 186, 187, 188, 200, 209], "frequencies_at_zone_boundary_cm-1": {"q = (1/2, 0, 0)": [30, 30, 42, 42, 44, 44, 55, 55, 57, 57, 79, 79, 104, 104, 112, 112, 119, 119, 119, 119, 123, 123, 143, 143, 152, 152, 172, 172, 179, 179, 185, 185, 192, 192, 206, 206], "q = (0, 0, 1/2)": [31, 31, 32, 32, 58, 58, 63, 63, 63, 63, 70, 70, 104, 104, 110, 110, 112, 112, 120, 120, 128, 128, 141, 141, 160, 160, 163, 163, 177, 177, 190, 190, 194, 194, 200, 200], "q = (1/2, 0, 1/2)": [33, 33, 50, 50, 51, 51, 52, 52, 68, 68, 70, 70, 100, 100, 114, 114, 117, 117, 117, 117, 125, 125, 143, 143, 154, 154, 166, 166, 180, 180, 191, 191, 193, 193, 197, 197], "q = (1/2, 1/2, 0)": [33, 33, 33, 33, 60, 60, 60, 60, 78, 78, 78, 78, 97, 97, 97, 97, 116, 116, 116, 116, 126, 126, 126, 126, 151, 151, 151, 151, 185, 185, 185, 185, 207, 207, 207, 207], "q = (1/2, 1/2, 1/2)": [39, 39, 39, 39, 58, 58, 58, 58, 76, 76, 76, 76, 102, 102, 102, 102, 110, 110, 110, 110, 126, 126, 126, 126, 154, 154, 154, 154, 185, 185, 185, 185, 208, 208, 208, 208], "q = (0, 1/2, 1/2)": [49, 49, 52, 52, 60, 60, 60, 60, 72, 72, 74, 74, 90, 90, 101, 101, 111, 111, 113, 113, 129, 129, 132, 132, 151, 151, 158, 158, 180, 180, 188, 188, 193, 193, 213, 213], "q = (0, 1/2, 0)": [51, 51, 52, 52, 58, 58, 60, 60, 70, 70, 74, 74, 94, 94, 104, 104, 108, 108, 109, 109, 128, 128, 134, 134, 149, 149, 160, 160, 187, 187, 190, 190, 193, 193, 202, 202]}, "dispersion_cm-1": {"(ζ, 0, 0)": {"ζ = 0": [0, 0, 0, 46, 51, 53, 61, 63, 64, 65, 72, 82, 102, 108, 108, 117, 117, 117, 120, 122, 123, 126, 133, 142, 151, 152, 173, 177, 179, 180, 185, 186, 187, 188, 200, 209], "ζ = 1/4*": [19, 24, 25, 46, 46, 50, 56, 58, 61, 62, 76, 80, 101, 107, 109, 117, 117, 117, 121, 121, 122, 125, 138, 146, 150, 151, 170, 178, 179, 181, 182, 187, 187, 195, 198, 209], "ζ = 1/2": [30, 30, 42, 42, 44, 44, 55, 55, 57, 57, 79, 79, 104, 104, 112, 112, 119, 119, 119, 119, 123, 123, 143, 143, 152, 152, 172, 172, 179, 179, 185, 185, 192, 192, 206, 206]}, "(0, ζ, 0)": {"ζ = 0": [0, 0, 0, 46, 51, 53, 61, 63, 64, 65, 70, 82, 102, 106, 108, 108, 117, 120, 120, 122, 123, 126, 142, 146, 151, 151, 173, 177, 180, 181, 185, 186, 187, 188, 200, 209], "ζ = 1/4*": [34, 35, 47, 50, 54, 59, 62, 62, 62, 68, 73, 76, 96, 99, 105, 105, 107, 113, 120, 121, 126, 127, 132, 141, 153, 159, 159, 162, 183, 186, 187, 190, 191, 199, 199, 201], "ζ = 1/2": [51, 51, 52, 52, 58, 58, 60, 60, 70, 70, 74, 74, 94, 94, 104, 104, 108, 108, 109, 109, 128, 128, 134, 134, 149, 149, 160, 160, 187, 187, 190, 190, 193, 193, 202, 202]}, "(0, 0, ζ)": {"ζ = 0": [0, 0, 0, 46, 52, 53, 61, 63, 64, 65, 70, 82, 102, 106, 108, 114, 117, 117, 120, 120, 122, 123, 142, 147, 151, 151, 173, 177, 179, 180, 185, 186, 188, 190, 200, 209], "ζ = 1/4*": [16, 17, 29, 42, 46, 59, 61, 64, 65, 65, 69, 77, 102, 105, 109, 111, 115, 116, 118, 122, 124, 126, 141, 145, 153, 154, 169, 173, 177, 178, 188, 189, 190, 192, 199, 206], "ζ = 1/2": [31, 31, 32, 32, 58, 58, 63, 63, 63, 63, 70, 70, 104, 104, 110, 110, 112, 112, 120, 120, 128, 128, 141, 141, 160, 160, 163, 163, 177, 177, 190, 190, 194, 194, 200, 200]}}, "density_of_states": {"bin_width_cm-1": 20, "percent_of_modes": [0, 5, 14, 14, 4, 16, 11, 9, 5, 15, 6]}, "mean_frequency_cm-1": 118, "mean_frequency_by_element_cm-1": {"Ca": 143, "Pb": 66}, "debye_temperature_of_the_mean_frequency_K": 226, "widest_gap_cm-1": 7, "branch_groups": [{"branches": 12, "range_cm-1": [0, 82], "kinetic_energy_percent": {"Pb": 87, "Ca": 13}}, {"branches": 24, "range_cm-1": [89, 213], "kinetic_energy_percent": {"Ca": 93}}], "zero_point_energy_meV_per_atom": 21.9, "vibrational_free_energy_meV_per_atom": {"50 K": 21, "100 K": 14, "200 K": -13, "298 K": -52, "600 K": -216, "1000 K": -492}, "vibrational_entropy_J_per_K_mol_atoms": {"50 K": 7.3, "100 K": 18.2, "200 K": 33.2, "298 K": 42.7, "600 K": 59.8, "1000 K": 72.5}, "isochoric_heat_capacity_J_per_K_mol_atoms": {"50 K": 11.6, "100 K": 19.3, "200 K": 23.3, "298 K": 24.2, "600 K": 24.7, "1000 K": 24.9}, "isochoric_specific_heat_at_298_K_J_per_g_K": 0.252, "mean_on_site_force_constant_N_per_m": {"Ca": 53, "Pb": 66}, "rms_displacement_along_one_axis_at_298_K_Å": {"Ca": 0.13, "Pb": 0.119}, "rms_displacement_along_one_axis_at_0_K_Å": {"Ca": 0.059, "Pb": 0.038}, "rms_displacement_by_axis_at_298_K_Å": {"Ca": {"a": 0.139, "b": 0.129, "c": 0.123}, "Pb": {"a": 0.134, "b": 0.11, "c": 0.111}}}, "measured": ["Measured: standard entropy 105.5 J/(mol K) (298 K).", "Measured: standard entropy 105.5 J/(mol K), or 35.17 J/(K·mol of atoms) (298 K).", "Measured: standard entropy 25.2 cal/(mol K), or 35.1 J/(K·mol of atoms) (298 K)."], "ground_state": {"method": "r²SCAN", "program": "dft", "energy_above_hull_meV_per_atom": 0, "magnetic_order": "none"}, "notes_on_the_results": {"notes": ["The optical frequencies at Γ are without the shift of the longitudinal modes, which takes none above the highest.", "The zone's boundary is listed only where a wave doubles the cell. The softest mode there has 79% of its kinetic energy on Pb and 21% on Ca."]}, "run_times": {"this_property": ["r²SCAN single point (12 atoms, 192 k-points): 44 s on 4 vCPUs (AMD EPYC).", "r²SCAN single point, 50 runs: from 24 s (12 atoms, 192 k-points) to 83 s (24 atoms, 96 k-points) on 16 vCPUs (AMD EPYC), summing to 48 min.", "r²SCAN DFPT permittivity and Born charges with their ground state (12 atoms, 108 k-points, further k-points of its own for the field's response): 94 s on 16 vCPUs (AMD EPYC).", "phonopy, phonon spectrum and thermal properties from given force constants (12 atoms): 2 s on 4 vCPUs (AMD EPYC).", "phonopy, phonon density of states from given force constants (12 atoms): 2 s on 4 vCPUs (AMD EPYC).", "phonopy, phonon dispersion from given force constants (12 atoms): 2 s on 4 vCPUs (AMD EPYC).", "Together these used 13 vCPU-hours."]}}